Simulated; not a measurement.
{"formula": "Hf3Ni2CuAl3", "space_group": "P-62m", "property": "plasma frequency and Fermi velocity", "method": {"name": "r²SCAN", "program": "The DFT code and BoltzTraP2 26.3.1", "known_error": "In our tests on 28 metals, its plasma frequencies missed the measured ones by 13% in the median and were mostly too high, most of all in the magnets Fe and FeSn, at 1.7 and 2.6 times the measured."}, "notes": ["BoltzTraP2 interpolated the bands from 336 irreducible k-points. The sums over the Fermi surface are at 300 K, without spin–orbit coupling. The plasma frequency is Drude's, unscreened. All electrons are taken to have one mean free path λ, which isn't calculated. Correlations that make electrons heavier are left out."], "caution": "Some of these results are doubtful; see the notes after them.", "structure": {"cell": {"a": 6.758, "c": 3.564}, "sites": [["Hf", "3f", 0.4126, 0, 0], ["Ni", "2d", "1/3", "2/3", 0.5], ["Cu", "1a", 0, 0, 0], ["Al", "3g", 0.7492, 0, 0.5]], "relaxed_in": "r²SCAN", "starting_structure": "a calculated one from the Open Quantum Materials Database"}, "values": {"plasma_frequency_eV": 3.16, "rms_fermi_velocity_1e5_m_per_s": 3.97, "resistivity_times_mean_free_path_1e-16_ohm_m2": 21.7, "lowest_plasma_frequency_eV": 1.44, "highest_plasma_frequency_eV": 5.08, "resistivity_times_mean_free_path_along_best_axis_1e-16_ohm_m2": 9.05, "resistivity_times_mean_free_path_along_worst_axis_1e-16_ohm_m2": 72.1}, "ground_state": {"method": "r²SCAN", "program": "dft", "energy_above_hull_meV_per_atom": 34, "magnetic_order": "none"}, "notes_on_the_results": {"notes": ["The plasma frequency is 1.44 eV in the ab plane and 5.08 along c, with a root mean square of 3.16. On their own k-mesh, these sums have 0.38 states per eV and atom at the Fermi level.", "The resistivity times λ is 72.1 × 10⁻¹⁶ Ω m² in the ab plane and 9.05 along c, with a harmonic mean of 21.7.", "Its free electrons move almost only along one direction. Such a metal often opens a gap by a Peierls distortion, which needs a larger cell or less symmetry than the relaxation allows."]}, "run_times": {"this_property": ["r²SCAN single point with band energies, 2 runs (9 atoms, 396 k-points): 27 s (bands at 56 k-points) and 40 s (bands at 140 k-points) on 4 vCPUs (Intel Xeon).", "r²SCAN single point with band energies, 3 runs (9 atoms, 396 k-points): from 19 s (bands at 336 k-points) to 22 s (bands at 320 k-points) on 16 vCPUs (AMD EPYC), summing to 60 s.", "BoltzTraP2, band interpolation and Boltzmann transport, 3 runs (9 atoms, 7 bands): from 3 s (56 irreducible k-points) to 6 s (336 irreducible k-points) on 4 vCPUs (AMD EPYC), summing to 13 s.", "Together these used 21 vCPU-minutes."]}}